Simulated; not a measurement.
{"formula": "Ag2MgNpS4", "space_group": "P2/m", "property": "band gap", "method": {"name": "HSE06, without phonons or spin–orbit coupling", "program": "dft", "known_error": "We have no test on such magnets, and in our tests on four magnetic dioxides of actinides HSE06 missed the measured gap by 0.3 eV on average."}, "notes": ["Whether the gap is direct is judged in the zone of the magnetic cell, which is twice as large as the crystal's primitive cell and folds its bands.", "Spin–orbit coupling, which is left out, splits a partly filled f shell, and may change this gap markedly.", "The remaining notes are on the crystal's structure and ground state.", "A partly filled 5f shell has several states in r²SCAN, and a calculation can end in one that is up to 0.1 eV per atom above the lowest, with another gap and another ranking of the magnetic orders.", "The ground state's moments on neptunium are the spins alone, without the orbital moments that spin–orbit coupling brings. The real moments on neptunium, and their order, may be quite different, or they may vanish.", "r²SCAN puts the filled 5f levels of neptunium too high and the empty ones too low, so the real gap may be much wider than r²SCAN's.", "r²SCAN can choose the wrong magnetic order, or give one to a crystal that really has none."], "values": {"band_gap_eV": 1.82, "gap_type": "indirect", "least_direct_gap_eV": 1.88, "band_gap_with_spin_orbit_eV": null}, "structure": {"cell": {"a": 6.525, "b": 3.964, "c": 6.65, "beta": 109.03}, "sites": [["Ag", "1a", 0, 0, 0], ["Ag", "1f", 0, 0.5, 0.5], ["Mg", "1e", 0.5, 0.5, 0], ["Np", "1g", 0.5, 0, 0.5], ["S", "2m", 0.2681, 0, 0.765], ["S", "2n", 0.2615, 0.5, 0.2496]], "relaxed_in": "r²SCAN", "starting_structure": "a calculated one from the Alexandria database"}, "ground_state": {"method": "r²SCAN", "program": "dft", "energy_above_hull_meV_per_atom": 43, "band_gap_eV": 0.9, "band_gap_with_spin_orbit_eV": 0.9, "magnetic_order": "antiferromagnetic"}, "notes_on_the_results": {"notes": ["HSE06 with spin–orbit coupling isn't set up here for magnets. The change that the coupling makes in r²SCAN would leave a gap of 1.81 eV, but what it does to this partly filled shell there needn't hold in HSE06."]}, "run_times": {"this_property": ["HSE06 single point with band energies, 2 runs (16 atoms, 30 k-points, bands at 8 k-points, spin-polarised): 8.4 to 14 min each on 16 vCPUs.", "PBEsol+U single point, 3 runs (16 atoms, 9 k-points, spin-polarised): 14 to 72 s each on 4 vCPUs (Intel Xeon), summing to 1.8 min.", "PBEsol+U search for the lowest filling of the orbitals (16 atoms, 9 k-points, spin-polarised, light settings): 3.3 min on 4 vCPUs (Intel Xeon).", "Together these used 6.3 vCPU-hours."]}}